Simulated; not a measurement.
{"formula": "GaO", "space_group": "P4_12_12", "property": "quasiparticle band gap", "method": {"name": "G₀W₀ from r²SCAN, without phonons or spin–orbit coupling, but for the values that name the coupling", "program": "dft", "known_error": "In our tests on 25 oxides such as SnO₂, CaO and LaAlO₃, G₀W₀ from r²SCAN missed 12 measured band gaps by 0.4 eV on average, either way, and lay 0.3 above 13 edges of absorption."}, "notes": ["For the gap with spin–orbit coupling, each band edge is moved as the coupling moves it in r²SCAN.", "Excitons absorb light below this gap: by some tens of meV in a covalent semiconductor, by up to several tenths of an eV in an oxide, and by 1 to 4 eV where molecular ions or separate groups, such as NO₂⁻ or VO₄³⁻, hold them.", "The DFT code gives the quasiparticle levels, and our own scripts extrapolate them in plane waves and k-points and interpolate them onto a denser mesh of k-points.", "Coordinates of k are in the reciprocal axes of the conventional cell.", "The remaining notes are on the crystal's structure and ground state.", "The crystal lies 61 meV per atom above another structure of this formula, one from our own calculations in space group Pbca."], "caution": "Some of these results are doubtful; see the notes after them.", "structure": {"cell": {"a": 5.351, "c": 8.961}, "sites": [["Ga", "8b", 0.0532, 0.1641, 0.1523], ["O", "8b", 0.0587, 0.7375, 0.4604]], "relaxed_in": "r²SCAN", "starting_structure": "a calculated one from the Alexandria database"}, "values": {"band_gap_eV": 5.68, "gap_type": "indirect, but nearly direct", "valence_top_at": "Γ", "conduction_bottom_at": "X", "least_direct_gap_eV": 5.74, "least_direct_gap_at": "X", "numerical_error_eV": 0.07, "quasiparticle_weight_at_valence_top": 0.79, "quasiparticle_weight_at_conduction_bottom": 0.82, "gap_between_the_same_states_in_r²SCAN_eV": 4.09, "gap_between_the_same_states_with_bare_exchange_eV": 11.5, "band_gap_with_spin_orbit_eV": 5.68, "least_direct_gap_with_spin_orbit_eV": 5.73}, "ground_state": {"method": "r²SCAN", "program": "dft", "energy_above_hull_meV_per_atom": 61, "band_gap_eV": 4.09, "magnetic_order": "none"}, "notes_on_the_results": {"notes": ["Other k-points, in another valley or along a flat band, lie so near an edge in energy that whether the gap is direct is too close to tell. Taken at face value, the valence band is about as high at a point near k = (0.25, 0, 0) as at Γ.", "On 32 k-points, with the screening and the empty bands cut off at 100 eV, G₀W₀'s gap is an unconverged 5.50 eV. Extrapolating the mesh, from 8 and 32 points, changes that by 0.00 eV. Extrapolating the basis, by runs with harder PAW files and cutoffs of up to 260 eV on a coarser mesh, and by a remainder that is fitted to higher cutoffs in small cells, changes it by +0.19 eV. The numerical error is about ±0.07 eV, mostly from the basis.", "Spin–orbit coupling changes r²SCAN's gap by under 0.02 eV."]}, "run_times": {"this_property": ["G₀W₀@r²SCAN quasiparticle energies with their ground state, 4 runs (16 atoms): from 10 s (2 k-points, 659 bands, 100 eV screening cutoff) to 47 s (2 k-points, 1,343 bands, 165 eV screening cutoff) on 4 vCPUs (AMD EPYC), summing to 2.0 min.", "G₀W₀@r²SCAN quasiparticle energies with their ground state, 2 runs (16 atoms): 29 s (32 k-points, 659 bands, 100 eV screening cutoff) and 34 s (2 k-points, 2,551 bands, 260 eV screening cutoff) on 16 vCPUs (AMD EPYC).", "r²SCAN single point with band energies, 2 runs (16 atoms, 36 k-points): 8 s (bands at 3 k-points) and 9 s (bands at 2 k-points) on 4 vCPUs (AMD EPYC).", "r²SCAN+SOC single point with band energies (16 atoms, 36 k-points, with a search for the band edges over many further k-points): 13 s on 16 vCPUs (AMD EPYC).", "Together these used 29 vCPU-minutes."]}}